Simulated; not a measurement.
{"formula": "Rb3Ba2NpTe6", "space_group": "C2/m", "property": "refractive index and optical absorption", "method": {"name": "r²SCAN+rVV10 by independent particles, moved to HSE06's gap, without excitons, local fields, phonons or spin–orbit coupling", "program": "dft", "known_error": "We have no test on magnets, and in our tests on 54 other crystals with direct gaps over 1.2 eV, it missed the refractive index measured below the gap by 3% on average."}, "notes": ["In a magnet one shift for all transitions is crude, and those within an ion's own shell, which colour many such crystals, are missing. With Np, spin–orbit coupling could lower the edge by anything from almost nothing to about 1.2 eV, and no value from this spectrum is corrected for that. If p, d or f levels of Np and Te form a band edge, spin–orbit coupling mixes them, which can brighten a weak or forbidden transition, though not one that parity forbids, and can shrink the spread between polarisations. r²SCAN+rVV10 misplaces the f levels of Np, so the transitions from or to them are unreliable.", "Spin–orbit coupling, which is left out, splits a partly filled f shell, and may change the gap and this spectrum markedly.", "The onsets share the error of HSE06's gap. We have no test on such magnets, and in our tests on four magnetic dioxides of actinides HSE06 missed the measured gap by 0.3 eV on average.", "The remaining notes are on the crystal's structure and ground state.", "A partly filled 5f shell has several states in r²SCAN, and a calculation can end in one that is up to 0.1 eV per atom above the lowest, with another gap and another ranking of the magnetic orders.", "The ground state's moments on neptunium are the spins alone, without the orbital moments that spin–orbit coupling brings. The real moments on neptunium, and their order, may be quite different, or they may vanish.", "r²SCAN+rVV10 can choose the wrong magnetic order, or give one to a crystal that really has none."], "caution": "The crystal's structure or ground state is in some doubt; see the notes after the results.", "structure": {"cell": {"a": 8.364, "b": 14.437, "c": 8.896, "beta": 108.31}, "sites": [["Rb", "2a", 0, 0, 0], ["Rb", "4g", 0, 0.323, 0], ["Ba", "4h", 0, 0.1652, 0.5], ["Np", "2d", 0, 0.5, 0.5], ["Te", "4i", 0.281, 0, 0.7165], ["Te", "8j", 0.2185, 0.3516, 0.7132]], "relaxed_in": "r²SCAN+rVV10", "starting_structure": "a calculated one from the Alexandria database"}, "values": {"refractive_index_at_long_wavelengths": 2.77, "electronic_permittivity": 7.66, "refractive_index_at_589_nm": 2.38, "refractive_index_at_589_nm_by_polarisation": {"at 10° from a": 2.03, "along b": 2.22, "at 28° from c": 2.84}, "birefringence_at_long_wavelengths": 0.222, "birefringence_at_589_nm": 0.807, "abbe_number": null, "onset_of_direct_absorption_at_1_per_μm_eV": 0.68, "onset_above_band_gap_eV": 0.1, "onset_of_direct_absorption_at_10_per_μm_eV": 1.02, "direct_absorption_at_589_nm_per_μm": 18, "efficiency_of_an_ideal_solar_cell_0.5_μm_thick_by_direct_absorption_percent": 17.0}, "ground_state": {"method": "r²SCAN+rVV10", "program": "dft", "energy_above_hull_meV_per_atom": 77, "magnetic_order": "antiferromagnetic"}, "notes_on_the_results": {"notes": ["Every transition is moved up by 0.23 eV, which makes the least direct gap 0.62 eV, as in HSE06. The band gap in HSE06 is 0.58 eV, and without phonons nothing is absorbed between the two.", "The transition across r²SCAN+rVV10's least direct gap is forbidden or nearly so: its Kane energy 2|p|²/m is under 0.01 eV. The first transition at that point whose mean Kane energy is 1 eV or more lies 2.45 eV higher.", "Some polarisation reaches 1 per μm at 0.64 eV, and at 0.76 eV all of them do, a spread of 0.12 eV. The first polarisation lies at 47° from c and the last along b, 90° apart.", "Up to 8 eV, the mean ε₂, smoothed by 0.1 eV, has 5 peaks, of which the lowest in energy and the most prominent are 5.8 at 1.2 eV, 4.0 at 2.1 eV, 4.3 at 3.1 eV and 6.7 at 6.3 eV.", "Light of 589 nm lies above the direct gap, so the index there is the real part of a complex one, which we haven't tested and which can change fast with the wavelength. The mean index doesn't rise from 656 nm to 486, where it is 2.63 and 2.23, so it has no Abbe number.", "Sunlight (AM1.5G) offers 63.3 mA/cm² above the band gap of 0.58 eV, of which a film 500 nm thick on a mirror, with no reflection at its front, absorbs 59.4. With only the radiative loss of a perfect absorber with that gap, a film's efficiency would be 17.0%.", "The remaining notes are on the crystal's structure and ground state.", "The ground state's band edges weren't searched for again with spin–orbit coupling, so its gap with that may be too wide.", "In r²SCAN+rVV10, a gap as narrow as this crystal's is often half the real one, or less."]}, "run_times": {"this_property": ["HSE06 single point with band energies, 2 runs (24 atoms, 6 k-points, bands at 10 k-points, spin-polarised): 20 to 39 min each on 32 vCPUs (Intel Xeon).", "PBEsol+U single point, 2 runs (24 atoms, 4 k-points, spin-polarised): 41 s to 2.7 min each on 4 vCPUs (Intel Xeon).", "PBEsol+U single point (24 atoms, 4 k-points, spin-polarised): 3.0 min on 16 vCPUs (Intel Xeon).", "PBEsol+U search for the lowest filling of the orbitals (24 atoms, 4 k-points, spin-polarised, light settings): 2.1 min on 4 vCPUs (Intel Xeon).", "r²SCAN+rVV10 single point with independent-particle optics, 2 runs (24 atoms, 48 k-points, spin-polarised): 3.7 min (1 k-point for the optics, 78 empty bands) and 1.8 h (212 empty bands, k·p interpolation between the k-points) on 16 vCPUs (Intel Xeon).", "Together these used 63 vCPU-hours."]}}